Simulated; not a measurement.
{"formula": "Na2MnUSe4", "space_group": "P2/m", "property": "band gap", "method": {"name": "HSE06, without phonons or spin–orbit coupling", "program": "dft", "known_error": "We have no test on such magnets, and in our tests on four magnetic dioxides of actinides HSE06 missed the measured gap by 0.3 eV on average."}, "notes": ["The least direct gap is taken within one spin.", "HSE06's band edges were sought on its k-mesh, at points where the ground state's bands lie at or near their edges, and where its own levels pointed to a narrower gap. So a place that symmetry doesn't fix is usually taken from those bands, and is only rough.", "HSE06 can hold up moments and open a false gap in a compound that is really a metal, as many with one d electron or a mixed valence are.", "HSE06 with spin–orbit coupling isn't set up here for magnets.", "Spin–orbit coupling, which is left out, splits a partly filled f shell, and may change this gap markedly.", "Coordinates of k are in the reciprocal axes of the conventional cell.", "The remaining notes are on the crystal's structure and ground state.", "A partly filled 5f shell has several states in r²SCAN, and a calculation can end in one that is up to 0.1 eV per atom above the lowest, with another gap and another ranking of the magnetic orders.", "The ground state's moments on uranium are the spins alone, without the orbital moments that spin–orbit coupling brings. The real moments on uranium, and their order, may be quite different, or they may vanish.", "r²SCAN puts the filled 5f levels of uranium too high and the empty ones too low, so the real gap may be much wider than r²SCAN's.", "r²SCAN can choose the wrong magnetic order, or give one to a crystal that really has none."], "values": {"band_gap_eV": 2.01, "gap_type": "indirect", "valence_top_at": "near k = (0.33, 0.2, 0.33)", "conduction_bottom_at": "zone-boundary point k = (0, 0.5, 0.5)", "least_direct_gap_eV": 2.15, "least_direct_gap_at": "zone-boundary point k = (0, 0.5, 0)", "band_gap_with_spin_orbit_eV": null}, "structure": {"cell": {"a": 6.898, "b": 4.11, "c": 7.308, "beta": 108.69}, "sites": [["Na", "1a", 0, 0, 0], ["Na", "1e", 0.5, 0.5, 0], ["Mn", "1f", 0, 0.5, 0.5], ["U", "1g", 0.5, 0, 0.5], ["Se", "2m", 0.2338, 0, 0.7184], ["Se", "2n", 0.2493, 0.5, 0.2669]], "relaxed_in": "r²SCAN", "starting_structure": "a calculated one from the Alexandria database"}, "ground_state": {"method": "r²SCAN", "program": "dft", "energy_above_hull_meV_per_atom": 28, "band_gap_eV": 0.51, "magnetic_order": "ferromagnetic"}, "notes_on_the_results": {"notes": ["Both edges belong to the majority spin."]}, "run_times": {"this_property": ["HSE06 single point with band energies, 3 runs (8 atoms, 45 k-points, spin-polarised): from 5.0 min (bands at 1 k-point) to 11 min (bands at 8 k-points) on 16 vCPUs (Intel Xeon), summing to 25 min.", "PBEsol+U single point, 2 runs (8 atoms, 12 k-points, spin-polarised): 12 to 75 s each on 4 vCPUs (Intel Xeon).", "PBEsol+U search for the lowest filling of the orbitals (8 atoms, 12 k-points, spin-polarised, light settings): 3.2 min on 4 vCPUs (Intel Xeon).", "Together these used 6.9 vCPU-hours."]}}